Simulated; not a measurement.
{"formula": "Tl2CeAg2S4", "space_group": "C2/m", "property": "spin–orbit splittings at the band edges", "method": {"name": "r²SCAN with spin–orbit coupling", "program": "dft", "known_error": "In our tests on 11 semiconductors with no atom heavier than tellurium, r²SCAN's split-off energies were typically 5% under the measured ones (in Carrier and Wei, arXiv:cond-mat/0403409), while its gaps are usually too narrow, and its spin splittings have had only one test against measurement (Sakano et al., arXiv:1205.3005)."}, "notes": ["The bands, and so the gap, were made self-consistent with spin–orbit coupling, with no atom moved.", "The crystal has an inversion, which with time reversal keeps every level twofold, so no band's spins are split.", "Coordinates of k are in the reciprocal axes of the conventional cell.", "The remaining notes are on the crystal's structure and ground state.", "r²SCAN leaves the 4f electron of trivalent Ce at the Fermi level, which can make an insulator a metal. A partly filled 4f shell has several states in r²SCAN, and a calculation can end in one that is up to 0.1 eV per atom above the lowest.", "r²SCAN+rVV10 puts Cu's and Ag's filled d levels too high, so such a compound's gap is typically 0.6 to 1.1 eV too narrow, and can close.", "With spin–orbit coupling a gap in r²SCAN+rVV10 is usually too narrow, so it needn't be nearer the real one than the gap without."], "caution": "The crystal's structure or ground state is in some doubt; see the notes after the results.", "values": {"r²SCAN_gap_without_the_coupling_eV": 0.75, "r²SCAN_gap_with_the_coupling_eV": 0.61, "valence_top_at": "Γ", "conduction_bottom_at": "near k = (0.06, 0.5, −0.03)", "valence_spin_splitting_meV": 0, "valence_spin_splitting_coefficient_α_eV_Å": 0, "conduction_spin_splitting_meV": 0, "conduction_spin_splitting_coefficient_α_eV_Å": 0}, "structure": {"cell": {"a": 14.923, "b": 4.122, "c": 7.552, "beta": 111.33}, "sites": [["Tl", "4i", 0.1377, 0, 0.5678], ["Ag", "4i", 0.3209, 0, 0.0211], ["Ce", "2a", 0, 0, 0], ["S", "4i", 0.1961, 0, 0.198], ["S", "4i", 0.4935, 0, 0.2384]], "relaxed_in": "r²SCAN+rVV10", "starting_structure": "a calculated one from the Alexandria database"}, "ground_state": {"method": "r²SCAN+rVV10", "program": "dft", "energy_above_hull_meV_per_atom": 0, "magnetic_order": "none"}, "notes_on_the_results": {"notes": ["Without the coupling, neither edge is a threefold level that lies clear of the other bands, so no split-off energy is given.", "The remaining notes are on the crystal's structure and ground state.", "Its Ce comes out tetravalent, with no moment, which is doubtful in a compound without N, O, F or Cl: in our tests Ce was trivalent in all 30 such compounds that had a gap and a measured structure, though most of their formulas ask for that. So the real crystal, if it exists, may have moments on Ce, and then a narrower gap or none, whatever the method's usual error."]}, "run_times": {"this_property": ["r²SCAN single point, 2 runs (9 atoms): 16 s (48 k-points) and 30 s (200 k-points) on 4 vCPUs (Intel Xeon).", "r²SCAN single point with band energies (9 atoms, 108 k-points, bands at 179 k-points): 12 s on 16 vCPUs (Intel Xeon).", "r²SCAN single point with band energies (9 atoms, 108 k-points, bands at 50 k-points): 29 s on 4 vCPUs (Intel Xeon).", "r²SCAN+SOC single point with band energies (9 atoms, 80 k-points, with a search for the band edges over many further k-points): 24 s on 16 vCPUs (Intel Xeon).", "Together these used 15 vCPU-minutes."]}}